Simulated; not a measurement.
{"formula": "Fr2CdBr2Cl2", "space_group": "I4/mmm", "property": "refractive index and optical absorption", "method": {"name": "r²SCAN+rVV10 by independent particles, moved to HSE06's gap, without excitons, local fields, phonons or spin–orbit coupling", "program": "dft", "known_error": "In our tests on 54 crystals with direct gaps over 1.2 eV, it missed the refractive index measured below the gap by 3% on average, while Abbe numbers were about a quarter too high, and absorption near the edge was often only half the measured."}, "notes": ["The onsets share the error of HSE06's gap. In our tests on 31 oxides and halides of Zn, Cd, Ga, In, Ge, Sn or Sb, HSE06's gap was nearly always narrower than the measured one, by 0.55 eV on average.", "The remaining notes are on the crystal's structure and ground state.", "Nearly all the compounds of Fr from which the hull is built are copies of like elements' compounds, so a missing competing phase is likelier than usual.", "The gap of a halide in r²SCAN+rVV10 is typically 25 to 35% too narrow, by our tests.", "With spin–orbit coupling a gap in r²SCAN+rVV10 is usually too narrow, so it needn't be nearer the real one than the gap without."], "caution": "Some of these results are doubtful; see the notes after them.", "structure": {"cell": {"a": 5.338, "c": 17.688}, "sites": [["Fr", "4e", 0, 0, 0.3623], ["Cd", "2a", 0, 0, 0], ["Br", "4e", 0, 0, 0.1541], ["Cl", "4c", 0, 0.5, 0]], "relaxed_in": "r²SCAN+rVV10", "starting_structure": "a guess, made by putting other elements into another crystal's structure, with its cell estimated from like compounds, by learned potentials and a fit to DFT's volumes"}, "values": {"refractive_index_at_long_wavelengths": 1.78, "electronic_permittivity": 3.15, "refractive_index_at_589_nm": 1.81, "refractive_index_at_589_nm_by_polarisation": {"across c": 1.8, "along c": 1.83}, "birefringence_at_long_wavelengths": 0.032, "birefringence_at_589_nm": 0.038, "abbe_number": 32, "onset_of_direct_absorption_at_1_per_μm_eV": 4.32, "onset_above_band_gap_eV": 0.31, "onset_of_direct_absorption_at_10_per_μm_eV": 5.1, "direct_absorption_at_589_nm_per_μm": 0, "efficiency_of_an_ideal_solar_cell_0.5_μm_thick_by_direct_absorption_percent": 0.0}, "ground_state": {"method": "r²SCAN+rVV10", "program": "dft", "energy_above_hull_meV_per_atom": 0, "magnetic_order": "none"}, "notes_on_the_results": {"notes": ["Every transition is moved up by 0.69 eV, which makes the least direct gap 4.25 eV, as in HSE06. The band gap in HSE06 is 4.00 eV, and without phonons nothing is absorbed between the two.", "The transition across r²SCAN+rVV10's least direct gap, at Γ, is allowed: its Kane energy 2|p|²/m is 1.44 eV, as a mean over polarisations (2.2 across c and 0.00 along c). That is summed over the 2 transitions within about 0.03 eV of the lowest.", "The polarisations' onsets lie close together: their spread, from where one reaches 1 per μm to where all do, is 0.07 eV.", "Up to 11 eV, the mean ε₂, smoothed by 0.1 eV, has peaks of 1.2 at 5.5 eV, 3.7 at 7.3 eV and 4.1 at 9.4 eV.", "Spin–orbit coupling, which is left out, narrows the least direct gap by 0.23 eV, and may move the onsets by as much."]}, "run_times": {"this_property": ["HSE06 single point with band energies (7 atoms, 32 k-points, bands at 4 k-points): 15 s on 16 vCPUs (Intel Xeon).", "r²SCAN+rVV10 single point with independent-particle optics, 2 runs (7 atoms, 64 k-points): 38 s (1 k-point for the optics, 21 empty bands) and 2.4 min (44 empty bands, k·p interpolation between the k-points) on 4 vCPUs (Intel Xeon).", "Together these used 16 vCPU-minutes."]}}